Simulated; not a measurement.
{"formula": "La6TeO12", "space_group": "R-3", "property": "dielectric response", "method": {"name": "r²SCAN perturbation theory, at 0 K", "program": "dft", "known_error": "In our tests against measurements, in r²SCAN, electronic permittivities of main-group and closed-shell compounds were typically 4% too high (65 crystals), and static ones under 20 were 4% off (85, mostly measured at room temperature)."}, "notes": ["The indices and the reflectance, at normal incidence, hold well below the gap and above the vibrations, and the polarisability is by Clausius and Mossotti's relation. A single permittivity is a mean over directions, and the single index and the reflectance follow from the mean electronic permittivity. The principal indices are listed lowest first, and the birefringence is their spread.", "Tensors have x along a and y in the plane of a and b, and a Born tensor is that of the atom at its site's listed position, with a row for each direction of the field. An element's sites are numbered in the structure's order.", "The listed frequencies are harmonic, at Γ and transverse, with each degenerate set given once. Stability away from Γ wasn't calculated.", "The values leave out spin–orbit coupling.", "The remaining notes are on the crystal's structure and ground state.", "The gap in r²SCAN is typically 20 to 30% too narrow, by our tests."], "values": {"static_permittivity": 17.3, "electronic_permittivity": 4.06, "ionic_permittivity": 13.2, "refractive_index": 2.02, "principal_refractive_indices": [2.005, 2.021, 2.021], "birefringence": 0.016, "reflectance_below_the_gap": 0.113, "electronic_polarisability_Å3_per_formula_unit": 37.1, "static_permittivity_tensor": [[17.6, 0, 0], [0, 17.6, 0], [0, 0, 16.7]], "electronic_permittivity_tensor": [[4.08, 0, 0], [0, 4.08, 0], [0, 0, 4.02]], "born_charges_e": [{"site": "La", "mean": 4.07, "tensor": [[4.53, 0.17, -0.37], [0.14, 3.62, 0.1], [-0.44, 0.22, 4.08]]}, {"site": "Te", "mean": 5.31, "tensor": [[5.69, -0.12, 0], [0.12, 5.69, 0], [0, 0, 4.56]]}, {"site": "O1", "mean": -2.71, "tensor": [[-2.88, -0.26, -0.08], [-0.26, -2.77, 0.11], [-0.12, 0.11, -2.49]]}, {"site": "O2", "mean": -2.25, "tensor": [[-1.94, 0.29, -0.18], [0.29, -2.46, 0.44], [-0.23, 0.55, -2.35]]}], "infrared_active_frequencies_cm-1": [101, 117, 139, 151, 176, 190, 249, 275, 293, 295, 319, 359, 380, 380, 451, 500, 549, 572], "permittivity_that_each_adds": [0.08, 0.36, 3.28, 1.41, 0.16, 0.04, 0.15, 1.98, 0.26, 1.62, 2.93, 0.19, 0.28, 0.07, 0.06, 0.01, 0.12, 0.21], "other_optical_frequencies_cm-1": [88, 109, 126, 127, 163, 171, 194, 214, 288, 289, 307, 361, 378, 392, 434, 499, 577, 657], "highest_polar_longitudinal_frequency_cm-1": 635}, "structure": {"cell": {"a": 10.354, "c": 9.928}, "sites": [["La", "18f", 0.0462, 0.2537, 0.649], ["Te", "3a", 0, 0, 0], ["O", "18f", 0.0364, 0.2278, 0.4049], ["O", "18f", 0.0415, 0.176, 0.8932]], "relaxed_in": "r²SCAN", "starting_structure": "a calculated one from the Open Quantum Materials Database"}, "ground_state": {"method": "r²SCAN", "program": "dft", "energy_above_hull_meV_per_atom": 0, "magnetic_order": "none"}, "notes_on_the_results": {"notes": ["Of the 13.2 that the ions add to the mean permittivity, 3.28 comes from the vibration at 139 cm⁻¹ (kinetic energy 36% O, 34% La and 30% Te), 2.93 from that at 319 cm⁻¹ (89% O) and 1.98 from that at 275 cm⁻¹ (90% O). The lowest vibration that adds 0.1 or more is at 117 cm⁻¹ (83% La and 11% Te), and adds 0.36. The polar vibrations' mean frequency, weighted by what each adds and taken over inverse squares, is 194 cm⁻¹.", "The lowest optical vibration's kinetic energy is 95% La, and the highest one's 100% O.", "The structure's symmetry forbids piezoelectricity."]}, "run_times": {"this_property": ["r²SCAN DFPT Γ-point phonons, permittivity and Born charges with their ground state (19 atoms, 54 k-points, further k-points of its own for the field's response): 41 s on 16 vCPUs (AMD EPYC)."]}}